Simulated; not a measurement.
{"formula": "BaAg2SiTe2S2", "space_group": "C2", "property": "electric field gradients and quadrupole couplings", "method": {"name": "r²SCAN+rVV10", "program": "dft", "known_error": "In our tests on 74 crystals, 83 quadrupole couplings of various elements lay typically 10% from the measured ones, and within 25% four times in five, though small ones can be far off."}, "notes": ["The gradients are for atoms at rest. Vzz is the tensor's principal value of largest size. A coupling is the size of eQVzz/h, for the isotope's tabulated quadrupole moment Q (Stone, IAEA, INDC(NDS)-0833, 2021).", "Spin–orbit coupling is left out, which can move the gradients at and beside Te. In our tests it moved some heavy elements' by next to nothing, and Bi's in Bi₂Se₃ by over half.", "The remaining notes are on the crystal's structure and ground state.", "r²SCAN+rVV10 puts Cu's and Ag's filled d levels too high, so such a compound's gap is typically 0.6 to 1.1 eV too narrow, and can close."], "caution": "Some of these results are doubtful; see the notes after them.", "values": {"sites": {"Ag": {"Vzz_1e21_V_per_m2": -11.3, "asymmetry": 0.6}, "Ba": {"Vzz_1e21_V_per_m2": -3.58, "asymmetry": 0.4, "isotope": "137Ba", "quadrupole_coupling_size_MHz": 20.4, "highest_NQR_line_MHz": 10.5}, "Si": {"Vzz_1e21_V_per_m2": 1.44, "asymmetry": 0.58}, "Te": {"Vzz_1e21_V_per_m2": 36.4, "asymmetry": 0.81}, "S": {"Vzz_1e21_V_per_m2": 9.62, "asymmetry": 0.84, "Vzz_axis": "towards a neighbouring Si", "isotope": "33S", "quadrupole_coupling_size_MHz": 16.1, "highest_NQR_line_MHz": 8.96}}}, "structure": {"cell": {"a": 10.707, "b": 7.054, "c": 7.088, "beta": 126.57}, "sites": [["Ag", "4c", 0.1909, 0, 0.6704], ["Ba", "2a", 0, 0.0777, 0], ["Si", "2b", 0, 0.4816, 0.5], ["Te", "4c", 0.1336, 0.6969, 0.8514], ["S", "4c", 0.1617, 0.318, 0.4877]], "relaxed_in": "r²SCAN+rVV10", "starting_structure": "a calculated one from the Open Quantum Materials Database"}, "ground_state": {"method": "r²SCAN+rVV10", "program": "dft", "energy_above_hull_meV_per_atom": 85, "magnetic_order": "none"}, "notes_on_the_results": {"notes": ["By Löwdin's projections, S's p orbital along the axis of Vzz holds 1.36 electrons, and the two across it 1.71 each on average. These counts move charge from anions to cations, so they compare only between sites with like neighbours, and to about 0.03 electron. In our tests such counts followed large changes of a gradient, but not always those of about 10%.", "Where the asymmetry is near 1, Vzz's sign and axis say little."]}, "run_times": {"this_property": ["r²SCAN+rVV10 single point with electric field gradients (8 atoms, 192 k-points): 63 s on 4 vCPUs (Intel Xeon).", "r²SCAN+rVV10 single point (8 atoms, 192 k-points): 58 s on 4 vCPUs (Intel Xeon).", "Together these used 8.1 vCPU-minutes."]}}